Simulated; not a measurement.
{"material": "I4/mmm ZrAl₃(101) on P6₃/mmc Ti₂AlC(0001)", "family": "joints between two conductors", "design": {"substrate": "Ti2AlC", "film": "ZrAl3", "fit": 1}, "method": "One abrupt interface between two stoichiometric slabs in vacuum, at 0 K, with the film strained to the substrate. Indices are on the axes of each space group's standard setting. Each crystal was relaxed beforehand in r²SCAN+rVV10 in VASP. The learned potential PET-MAD ranked its faces and endings, and with D3 chose the arrangement, and but for magnetic metals and some other magnets set the film's thinning and inner displacements and each slab's far face, which DFT holds as they are. r²SCAN+rVV10 in our DFT code (PAW, 480 eV, dipole correction) relaxed up to 6 Å on each side of the interface, and the same atoms of each slab alone, for up to three pairs of endings. The values are those of the pair with the highest work of separation less the cost of its two cuts, which is the potential's less what the bare slabs gain in DFT.", "check_against_measurements": {"summary": "The works were compared with published values for 30 pairs. The 6 pairs of solid elements, whose values rest on estimated surface energies, were 0.27 J/m² off (root mean square), but the 24 of a metal on a carbide, nitride or boride, mostly measured as liquid drops and then raised by 28% (the median by which the solid metals' calculated surface energies exceed their liquids' measured surface tensions), were 1.3 J/m² too high on average, and their differences hardly beat predicting none (1.15 against 1.26 J/m²). The work functions of 41 faces, nearly all of elements, were 0.31 eV off, and 0.11 eV too low on average. Works between other compounds, and the distance, are unchecked. About a fifth of the library was added after this comparison: most of its magnets, ordered alloys and semimetals, every crystal of over 24 atoms, and those with Pr, Nd or a noble gas.", "properties": {"work of separation": {"bar": "missed, with an error in a change of 1.18 J/m², against a bar of 0.45 and 1.44 for predicting no change", "least_change_taken_as_resolved": "1.45 J/m²"}, "contact potential": {"bar": "missed, with an error in a change of 0.41 eV, against a bar of 0.30 and 0.82 for predicting no change", "least_change_taken_as_resolved": "0.45 eV"}}}, "warnings": ["Nothing tests how far the two crystals would react in time, or whether this interface could be grown. Other faces, endings or oxygen contents can give very different values."], "substrate": {"formula": "Ti2AlC", "space_group": "P6_3/mmc", "lattice_lengths_A": [3.052, 3.052, 13.682], "face": "(0001)", "cells_in_the_ending": 1, "outer_planes_before_relaxing": "Ti, C at 1.1 Å, Ti at 2.3 Å", "on_the_relaxed_bare_face": "each element's outermost atom lies at a depth of 0.0 Å for Ti, 1.1 Å for C and 4.6 Å for Al", "bare_work_function_eV": 4.82}, "film": {"formula": "ZrAl3", "space_group": "I4/mmm", "lattice_lengths_A": [3.994, 3.994, 17.179], "face": "(101)", "cells_in_the_ending": 1, "outer_planes_before_relaxing": "Al, Al at 0.5 Å, Al at 1.0 Å, Zr at 1.5 Å", "on_the_relaxed_bare_face": "each element's outermost atom lies at a depth of 0.0 Å for Al and 1.5 Å for Zr", "note": "The lattice lengths are the unstrained crystal's, and the bare levels the strained film's.", "bare_work_function_eV": 4.38}, "fit": "2 cells of ZrAl₃(101) on 9 of Ti₂AlC(0001), with [010] along [5-4-10], in 72.6 Å² and 120 atoms; the film is strained by +3.2% and −0.2% in the plane and −0.8% along its normal", "values": {"work_of_separation_J_per_m2": 3.63, "shortest_distance_across_A": 2.54, "contact_potential_eV": -0.45}, "standard_errors": {}, "definitions": {"work_of_separation_J_per_m2": "The energy to part the interface into two relaxed slabs, with the film still strained.", "shortest_distance_across_A": "The shortest distance between an atom of the substrate and one of the film.", "contact_potential_eV": "The film's work function less the substrate's, on the bare faces that join."}, "search": ["the learned potential PET-MAD, with D3's dispersion, relaxed 96 placings of 6 pairs of endings, and has a work of separation of 3.96 J/m² for this one", "Ti₂AlC ends, before relaxing and in one cell of its face, in Ti, C at 1.1 Å, Ti at 2.3 Å", "ZrAl₃ ends, before relaxing and in one cell of its face, in Al, Al at 0.5 Å, Al at 1.0 Å, Zr at 1.5 Å"], "other_endings": ["in the same DFT with ZrAl₃ ending in Al, Al at 0.5 Å, Zr at 1.0 Å, Al at 1.5 Å, which ranks 0.11 J/m² behind: contact potential −0.63 eV and work of separation 3.53 J/m², with a bare work function of 4.19 eV for ZrAl₃ and Al–Ti nearest across (its joined cell's furthest atom, of Al, moved 0.85 Å)", "in the same DFT with ZrAl₃ ending in Al, Zr at 0.5 Å, Al at 1.0 Å, Zr at 1.4 Å, which ranks 0.18 J/m² behind: contact potential −0.59 eV and work of separation 3.53 J/m², with a bare work function of 4.24 eV for ZrAl₃ and Al–Ti nearest across (its joined cell's furthest atom, of Al, moved 0.46 Å)"], "bonding": "shortest distance across 2.54 Å (Al–Ti, the film's atom first); contacts within 1.17 times their covalent radii and 0.7 Å of both atoms' shortest: Al–Ti 24.8 per nm² at 2.54–3.23 Å, Zr–Ti 4.1 per nm² at 3.31–3.39 Å", "structure": {"cell_A": [[-1.526, 7.929, 0.0], [-9.156, 0.0, 0.0], [0.0, 0.0, 38.4]], "symbols": "Al Ti C Ti Al Ti C Ti Al Ti C Ti Al Ti C Ti Al Ti C Ti Al Ti C Ti Al Ti C Ti Al Ti C Ti Al Ti C Ti Al Ti C Ti Al Ti C Ti Al Ti C Ti Al Ti C Ti Al Ti C Ti Al Ti C Ti Al Ti C Ti Al Ti C Ti Al Ti C Ti Al Al Zr Al Zr Al Al Al Al Al Zr Al Zr Al Al Al Al Al Zr Al Zr Al Al Al Al Al Zr Al Zr Al Al Al Al Al Zr Al Zr Al Al Al Al Al Zr Al Zr Al Al Al", "substrate_atoms": 72, "positions_from_the_learned_potential_A": [[-6.1, 1.76, 7.22], [-4.58, 0.88, 9.46], [-7.63, 7.93, 10.62], [-6.1, 1.76, 11.77], [-4.58, 0.88, 14.01], [-6.08, 1.78, 16.27], [-6.11, 0.03, 17.34], [-4.65, 0.83, 18.66], [-7.62, 4.4, 7.22], [-6.1, 3.52, 9.46], [-7.63, 2.64, 10.62], [-7.63, 4.4, 11.77], [-6.1, 3.52, 14.01], [-7.62, 4.4, 16.22], [-7.63, 2.65, 17.36], [-6.17, 3.58, 18.59], [-9.15, 7.05, 7.22], [-7.63, 6.17, 9.46], [-9.15, 5.29, 10.62], [-9.15, 7.05, 11.77], [-7.63, 6.17, 14.01], [-9.18, 7.04, 16.24], [-9.16, 5.27, 17.36], [-7.59, 6.18, 18.37], [-3.05, 1.76, 7.22], [-1.52, 0.88, 9.46], [-4.58, 7.93, 10.62], [-3.05, 1.76, 11.77], [-1.53, 0.88, 14.01], [-3.07, 1.75, 16.32], [-3.05, 0.02, 17.47], [-1.51, 0.89, 18.64], [-4.57, 4.4, 7.22], [-3.05, 3.52, 9.46], [-4.58, 2.64, 10.62], [-4.58, 4.4, 11.77], [-3.05, 3.52, 14.01], [-4.54, 4.39, 16.3], [-4.6, 2.64, 17.47], [-3.07, 3.49, 18.66], [-6.1, 7.05, 7.22], [-4.58, 6.17, 9.46], [-6.1, 5.29, 10.62], [-6.1, 7.05, 11.77], [-4.58, 6.17, 14.01], [-6.07, 7.07, 16.25], [-6.05, 5.28, 17.36], [-4.54, 6.2, 18.55], [-9.15, 1.76, 7.22], [-7.63, 0.88, 9.46], [-10.68, 7.93, 10.62], [-9.15, 1.76, 11.77], [-7.63, 0.88, 14.01], [-9.18, 1.74, 16.26], [-1.54, 7.9, 17.44], [-7.67, 0.9, 18.45], [-1.52, 4.4, 7.22], [-9.15, 3.52, 9.46], [-1.52, 2.64, 10.62], [-1.52, 4.4, 11.77], [-9.16, 3.52, 14.01], [-1.55, 4.39, 16.29], [-1.56, 2.62, 17.44], [-9.16, 3.49, 18.49], [-3.05, 7.05, 7.22], [-1.52, 6.17, 9.46], [-3.05, 5.29, 10.62], [-3.05, 7.05, 11.77], [-1.53, 6.17, 14.01], [-3.04, 7.03, 16.32], [-3.02, 5.26, 17.48], [-1.44, 6.12, 18.69], [-4.05, 0.84, 31.18], [-5.89, 2.53, 30.55], [-8.23, 4.08, 30.21], [-0.68, 1.64, 29.98], [-3.11, 3.14, 29.45], [-4.9, 0.67, 28.68], [-7.47, 2.16, 28.3], [-9.86, 3.69, 27.94], [-2.33, 1.26, 27.48], [-4.8, 2.76, 26.89], [-6.65, 0.28, 26.39], [-9.0, 1.82, 25.96], [-2.17, 3.36, 25.5], [-3.96, 0.87, 25.0], [-6.41, 2.39, 24.54], [-8.92, 3.74, 23.97], [-1.48, 1.44, 23.48], [-3.89, 2.97, 23.16], [-5.71, 0.51, 22.64], [-7.87, 2.11, 21.05], [-1.31, 3.54, 21.52], [-3.01, 1.01, 21.08], [-5.02, 2.67, 20.82], [-8.07, 4.68, 20.45], [-4.81, 4.81, 31.18], [-6.65, 6.49, 30.55], [-7.46, 0.11, 30.21], [-1.44, 5.61, 29.98], [-3.87, 7.11, 29.45], [-5.67, 4.63, 28.68], [-8.23, 6.13, 28.3], [-10.62, 7.66, 27.94], [-3.09, 5.22, 27.48], [-5.57, 6.73, 26.89], [-7.41, 4.24, 26.39], [-9.76, 5.78, 25.96], [-2.94, 7.33, 25.51], [-4.74, 4.85, 25.01], [-7.14, 6.37, 24.54], [-8.2, 0.06, 24.01], [-2.28, 5.41, 23.49], [-4.67, 6.93, 23.06], [-6.46, 4.41, 22.66], [-8.93, 5.95, 22.54], [-2.03, 7.56, 21.57], [-3.81, 5.06, 21.08], [-6.1, 6.59, 20.72], [-8.62, 7.4, 20.46]], "relaxed_positions_A": [[-6.1, 1.76, 7.22], [-4.58, 0.88, 9.46], [-7.63, 7.93, 10.62], [-6.1, 1.76, 11.77], [-4.58, 0.88, 14.01], [-6.08, 1.78, 16.27], [-6.1, 0.03, 17.36], [-4.63, 0.85, 18.66], [-7.62, 4.4, 7.22], [-6.1, 3.52, 9.46], [-7.63, 2.64, 10.62], [-7.63, 4.4, 11.77], [-6.1, 3.52, 14.01], [-7.62, 4.4, 16.23], [-7.62, 2.65, 17.37], [-6.16, 3.57, 18.57], [-9.15, 7.05, 7.22], [-7.63, 6.17, 9.46], [-9.15, 5.29, 10.62], [-9.15, 7.05, 11.77], [-7.63, 6.17, 14.01], [-9.18, 7.04, 16.26], [-9.15, 5.27, 17.38], [-7.58, 6.18, 18.4], [-3.05, 1.76, 7.22], [-1.52, 0.88, 9.46], [-4.58, 7.93, 10.62], [-3.05, 1.76, 11.77], [-1.53, 0.88, 14.01], [-3.06, 1.75, 16.34], [-3.04, 0.01, 17.49], [-1.5, 0.87, 18.65], [-4.57, 4.4, 7.22], [-3.05, 3.52, 9.46], [-4.58, 2.64, 10.62], [-4.58, 4.4, 11.77], [-3.05, 3.52, 14.01], [-4.53, 4.39, 16.31], [-4.58, 2.64, 17.47], [-3.07, 3.48, 18.69], [-6.1, 7.05, 7.22], [-4.58, 6.17, 9.46], [-6.1, 5.29, 10.62], [-6.1, 7.05, 11.77], [-4.58, 6.17, 14.01], [-6.06, 7.07, 16.26], [-6.05, 5.29, 17.38], [-4.54, 6.19, 18.57], [-9.15, 1.76, 7.22], [-7.63, 0.88, 9.46], [-10.68, 7.93, 10.62], [-9.15, 1.76, 11.77], [-7.63, 0.88, 14.01], [-9.18, 1.74, 16.28], [-1.52, 7.9, 17.47], [-7.63, 0.91, 18.5], [-1.52, 4.4, 7.22], [-9.15, 3.52, 9.46], [-1.52, 2.64, 10.62], [-1.52, 4.4, 11.77], [-9.16, 3.52, 14.01], [-1.54, 4.39, 16.32], [-1.55, 2.62, 17.48], [-9.15, 3.49, 18.52], [-3.05, 7.05, 7.22], [-1.52, 6.17, 9.46], [-3.05, 5.29, 10.62], [-3.05, 7.05, 11.77], [-1.53, 6.17, 14.01], [-3.03, 7.04, 16.34], [-3.02, 5.26, 17.51], [-1.45, 6.12, 18.71], [-4.09, 0.86, 31.26], [-5.93, 2.54, 30.63], [-8.27, 4.09, 30.3], [-0.72, 1.66, 30.07], [-3.15, 3.16, 29.54], [-4.94, 0.68, 28.76], [-7.51, 2.18, 28.39], [-9.9, 3.71, 28.02], [-2.37, 1.27, 27.56], [-4.85, 2.78, 26.98], [-6.69, 0.29, 26.47], [-9.04, 1.83, 26.04], [-2.22, 3.37, 25.58], [-4.0, 0.89, 25.07], [-6.45, 2.4, 24.61], [-8.95, 3.74, 24.05], [-1.53, 1.46, 23.54], [-3.92, 2.99, 23.18], [-5.78, 0.51, 22.7], [-7.92, 2.11, 21.17], [-1.31, 3.6, 21.58], [-3.04, 1.1, 21.09], [-5.17, 2.63, 20.83], [-8.07, 4.67, 20.48], [-4.85, 4.82, 31.26], [-6.69, 6.51, 30.63], [-7.5, 0.13, 30.3], [-1.48, 5.62, 30.07], [-3.91, 7.12, 29.54], [-5.71, 4.65, 28.76], [-8.27, 6.14, 28.39], [-10.66, 7.67, 28.02], [-3.14, 5.24, 27.56], [-5.61, 6.74, 26.98], [-7.45, 4.26, 26.47], [-9.8, 5.8, 26.04], [-2.99, 7.34, 25.59], [-4.77, 4.87, 25.08], [-7.2, 6.38, 24.62], [-8.27, 0.08, 24.08], [-2.34, 5.43, 23.57], [-4.71, 6.96, 23.14], [-6.5, 4.44, 22.73], [-8.99, 5.96, 22.61], [-2.07, 7.57, 21.61], [-3.83, 5.03, 21.11], [-6.09, 6.68, 20.77], [-8.68, 7.33, 20.5]], "largest_force_eV_per_A": 0.05}, "run_times": ["structure search with the learned potential PET-MAD and D3 (120 atoms): 283 s on 16 vCPUs (AMD EPYC).", "r²SCAN+rVV10 relaxation of a slab in our DFT code, 7 runs (48 to 120 atoms): 38 to 282 s each on 16 vCPUs (AMD EPYC, Intel Xeon).", "r²SCAN+rVV10 single point of a slab in our DFT code, 7 runs (48 to 120 atoms): 17 to 174 s each on 16 vCPUs (AMD EPYC, Intel Xeon)."]}